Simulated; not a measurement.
{"formula": "Ti3Nb3Sb2", "space_group": "Pmm2", "property": "orbital make-up of the electronic states", "method": {"name": "r²SCAN, with Löwdin's projections of the states", "program": "our DFT code", "known_error": "In our tests on 61 crystals, our DFT code and VASP agreed within 0.05 eV on a centre and 1 point on a share nine times in ten, but another choice of orbitals often changes a share by 10 to 60% of itself, and typically moves a centre by 0.1 eV, or by 0.3 for an early metal's d and 0.7 for a metal's p."}, "notes": ["Our DFT code projects the states on free atoms' orbitals, made orthogonal by Löwdin's method, and our own script averages over energy, so counts and shares are approximate.", "A shell's centre is the mean energy of the middle 80% of its filled states, over all its element's atoms, and its marks are the means around their 10% and 90% points. Its count includes its share of the bonds, so a formally empty shell has one too.", "Energies are from the Fermi level, and states are counted down to −17 eV. A shell may have gaps between its marks, so its centre is a mean and needn't be a level. Weight in a distant band can pull a mark far out, and the centre too.", "Densities of states are of both spins, and are converged to about 5%, except beside narrow peaks and in dips. Those at the Fermi level are averaged over about 0.1 eV, so beside a steep edge they take in its tail.", "The rest of the states lies in shells that aren't named, such as most elements' outer s, or in no orbital, as between the atoms. Most metals' empty p shells aren't projected on, so their neighbours' counts and shares take in part of that weight.", "These states are calculated without spin–orbit coupling, which would split Sb 5p."], "caution": "The crystal's structure or ground state is in some doubt; see the notes after the results.", "structure": {"cell": {"a": 5.27, "b": 5.251, "c": 5.218}, "sites": [["Ti", "1a", 0, 0, 0], ["Ti", "2f", 0.2514, 0.5, 0.256], ["Nb", "1a", 0, 0, 0.4973], ["Nb", "2h", 0.5, 0.2552, 0.744], ["Sb", "1b", 0, 0.5, 0.7562], ["Sb", "1c", 0.5, 0, 0.2435]], "relaxed_in": "r²SCAN", "starting_structure": "a calculated one from the Open Quantum Materials Database"}, "values": {"filled_shells": {"Ti 3d": {"electrons_per_atom": 3.0, "centre_eV": -1.3, "lower_mark_eV": -3.9, "upper_mark_eV": -0.2}, "Nb 4d": {"electrons_per_atom": 4.5, "centre_eV": -1.86, "lower_mark_eV": -4.7, "upper_mark_eV": -0.3}, "Sb 5s": {"electrons_per_atom": 1.4, "centre_eV": -10.58, "lower_mark_eV": -11.0, "upper_mark_eV": -8.5}, "Sb 5p": {"electrons_per_atom": 3.6, "centre_eV": -4.13, "lower_mark_eV": -5.4, "upper_mark_eV": -2.0}}, "states_at_the_fermi_level_per_eV_per_atom": 1.16, "mean_states_per_eV_per_atom_in_ranges_from_the_fermi_level": {"−1.5 to 0 eV": 1.1, "−0.3 to 0 eV": 1.33, "0 to 0.3 eV": 1.01, "0 to 1.5 eV": 0.63}, "shares_at_the_fermi_level_percent": {"Ti 3d": 49, "Nb 4d": 38, "Sb 5p": 3, "the rest": 9}, "states_at_the_fermi_level_per_eV_per_atom_of_its_element": {"Ti 3d": 1.51, "Nb 4d": 1.18, "Sb 5s": 0.022, "Sb 5p": 0.15}}, "ground_state": {"method": "r²SCAN", "program": "our DFT code", "energy_above_hull_meV_per_atom": 23, "magnetic_order": "antiferromagnetic"}, "notes_on_the_results": {"notes": ["Within 1.5 eV of the Fermi level the density of states, per eV and atom and averaged over about 0.1 eV, is highest (1.35) at −0.25 eV. It stays above half of that from −2.18 to +0.33 eV, which reaches beyond those 1.5 eV. Within 1.5 eV of the Fermi level it is lowest (0.37) at +0.55 eV.", "The remaining notes are on the crystal's structure and ground state.", "Another structure of this formula, one from OQMD in space group R32, lies 19 meV per atom below the crystal.", "Only some starts reach its moments, and DFT often gives such a metal moments that the real one lacks, so this one's may not be real."]}, "run_times": {"this_property": ["Our DFT code, r²SCAN single point with density of states (16 atoms, 175 k-points, 1,053-point k-mesh for the density of states, spin-polarised): 2.5 min on 16 vCPUs (AMD EPYC)."]}}